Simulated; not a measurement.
{"formula": "In2O3", "space_group": "Ia-3", "property": "a dopant's or impurity's charge states, levels and formation energy", "of": {"defect": "As on In's site", "site": ["In", "8a", 0, 0, 0]}, "series": ["Guests on In's site in In2O3 (Ia-3)", "As on In's site in different crystals"], "results": {"r²SCAN": {"method": {"name": "r²SCAN supercell at one k-point, searched from several starting structures in PBEsol, corrected for its size, and set against HSE06's band edges, with the energies of the states that are stable or nearly so from a larger supercell of 160 atoms", "program": "VASP 6.6.1 for the supercells and the alignment of the band edges, and our DFT code for the host's permittivities, gap in HSE06 and competing phases, with our own scripts for the search, the relaxations and the size correction", "known_error": "As it's run here, against 16 measured levels of s and p elements on a site (12 in Si or Ge), this method was 0.09 eV off on average, or 7% of the gap (34% at worst), where guessing mid-gap is 31% off. That passed our mark. It gave no value for 2 more. The tests of the method as it's run here weren't blind: the calculation, and our rules for which values count, were refined after results on those cases had been seen, though nothing was fitted to them. Formation energies were checked only for 8 interstitial 3d metals in Si, and were 0.43 eV (16%) from measured ones on average, and mostly too low.", "formation_energies": "They are VASP's, all raised by 0.09 eV, which is our DFT code's difference from it on single points at a charge of +2, each with its own elements. That is because VASP's PAW files here are lighter."}, "values": {"host_band_gap_in_HSE06_eV": 2.6, "stable_charges": [2, 1], "further_charges_may_be_stable": true, "transition_levels": [{"charges": "+2/+1", "above_valence_band_eV": null, "below_conduction_band_eV": null}], "formation_energy_with_fermi_level_at_valence_band_top_eV": {"+2": -3.9, "+1": null}, "formation_energy_with_fermi_level_in_mid_gap_eV": -1.3, "growth_for_these_energies": {"favours_the_defect": "most", "chemical_potentials_from_elements_at_0_K_eV": {"As": -0.46, "In": -1.94}, "in_equilibrium_with": ["solid As₂O₃ from the Materials Project"]}}, "bader_charges": {"method": "Bader's partition of r²SCAN's density in our DFT code, on VASP's structures and spins, in units of e. They are usually much smaller than formal charges.", "by_the_cell's_charge": {"+2": {"guest": 2.76, "atom_that_it_replaces": 1.96, "nearest_neighbours": [{"element": "O", "count": 6, "mean_charge": -1.25, "in_the_perfect_crystal": -1.3}]}}}, "second_code": {"method": "Our DFT code repeated the stable states in r²SCAN as single points on VASP's structures and spins, with its own PAW files and its own energies of the elements. It then searched each for a lower electronic state, with the spin free and the atoms held. The structures, the band edges, any change in a larger supercell and any hydrogen-like estimate are taken from the first calculation, so those aren't checked.", "formation_energy_from_the_elements_in_mid_gap": {"VASP_eV": 0.09, "dft_eV": 0.18}, "search_by_charge": {"+2": "It found no state more than 0.05 eV lower."}}}, "HSE06": {"method": {"name": "HSE06 supercell at one k-point, with the atoms relaxed from where r²SCAN left them after a search in PBEsol, and corrected for its size, with r²SCAN's changes of energy in a larger supercell of 160 atoms", "program": "Our DFT code, after the semilocal runs in VASP 6.6.1, with our own scripts for the search, the relaxations and the size correction", "known_error": "As it's run here, against 18 measured levels of s and p elements on a site (13 in Si or Ge), this method was 0.08 eV off on average, or 9% of the gap (36% at worst), and mostly too high, where guessing mid-gap is 32% off. That passed our mark. The tests of the method as it's run here weren't blind: the calculation, and our rules for which values count, were refined after results on those cases had been seen, though nothing was fitted to them."}, "values": {"host_band_gap_eV": 2.61, "stable_charges": null, "transition_levels": [{"charges": "+2/+1", "above_valence_band_eV": null, "below_conduction_band_eV": null}, {"charges": "+1/0", "above_valence_band_eV": null, "below_conduction_band_eV": null}]}}, "DD-RSH-CAM": {"method": {"name": "DD-RSH-CAM supercell at one k-point, with the atoms relaxed from where r²SCAN left them after a search in PBEsol, and corrected for its size, with r²SCAN's changes of energy in a larger supercell of 160 atoms", "program": "Our DFT code, after the semilocal runs in VASP 6.6.1, with our own scripts for the search, the relaxations and the size correction", "known_error": "As it's run here, against 16 measured levels of s and p elements on a site (13 in Si or Ge), this method was 0.10 eV off on average, or 10% of the gap (42% at worst), and mostly too high, where guessing mid-gap is 31% off. That passed our mark. It gave no value for 2 more. The tests of the method as it's run here weren't blind: the calculation, and our rules for which values count, were refined after results on those cases had been seen, though nothing was fitted to them."}, "values": {"host_band_gap_eV": 3.68, "stable_charges": null, "transition_levels": [{"charges": "+2/+1", "above_valence_band_eV": null, "below_conduction_band_eV": null}, {"charges": "+1/0", "above_valence_band_eV": null, "below_conduction_band_eV": null}]}}}, "agreement": "This defect has settled charges or levels only in r²SCAN, so no other functional confirms them.", "formation_energy_from_the_elements_in_mid_gap": {"about": "The guest comes from its element at 0 K, and any atom that it replaces returns to its own, so no compound limits their chemical potentials. The Fermi level is in the middle of HSE06's gap, and each method has its own lowest charge there. The elements have r²SCAN's structures and magnetic orders in each method, but for weak moments and moves worth under 0.05 eV, and any change that r²SCAN found in a larger supercell is added in each. Unless it's noted otherwise, the r²SCAN and rev-vdW-DF2 values are VASP's, shifted by our DFT code's difference from it on single points in r²SCAN. The HSE06 value comes from the same code and supercells as its levels, with no dispersion forces. The rev-vdW-DF2 value comes from single points in VASP on r²SCAN's structures and spins, at each charge within 0.5 eV of the lowest in r²SCAN. HSE06's and rev-vdW-DF2's formation energies haven't been checked against measurements.", "r²SCAN": {"program": "VASP, shifted towards our DFT code", "charge": 2, "energy_eV": 0.18}, "HSE06": {"program": "our DFT code", "charge": 2, "energy_eV": -0.1, "by_charge_with_fermi_level_at_valence_band_top_eV": {"+2": -2.7}}, "rev-vdW-DF2": {"program": "VASP, shifted towards our DFT code", "charge": 2, "energy_eV": -0.3}, "agreement": {"on_the_sign": "they disagree", "spread_eV": 0.48, "spread_as_percent_of_the_mean_size": 248}}, "explaining_quantities": {"about": "These are for the first supercell, and the charges that came out stable, except those whose energy is only an estimate. Each functional relaxes from the last one's structure, and stops once it's predicted to gain under 8 meV more (16 in r²SCAN, after its first step), so distances may be a few hundredths of an Å off its own minimum, or still the last one's. One k-point can split bonds that should be equal, by as much as 6% for a soft centre in a narrow gap, and so a splitting of that size doesn't show a real distortion. A guest's move off its site may be false too. Orbitals are Kohn–Sham ones at the supercell's one k-point, which misses the band edges, and count from that functional's own valence-band top with no correction for the cell's charge, so they aren't transition levels. The nearest atoms needn't all be bonded.", "host_band_edges_on_r²SCAN's_structure_with_the_mean_potentials_aligned": {"r²SCAN": {"valence_band_top_eV": 0.0, "conduction_band_bottom_eV": 1.66}, "HSE06": {"valence_band_top_eV": -0.75, "conduction_band_bottom_eV": 1.85}}, "host_static_permittivity_in_r²SCAN_principal_values": [10.5, 10.5, 10.5], "r²SCAN": {"moments_and_shares": "within VASP's atomic spheres", "nearest_atoms_of_the_replaced_atom_Å": {"O": [2.18, 2.18, 2.18, 2.18, 2.18, 2.18]}, "by_charge": {"+2": {"nearest_atoms_Å": {"O": [1.89, 1.89, 1.89, 1.89, 1.89, 1.89]}, "guest_off_its_site_Å": 0.0, "largest_move_of_a_host_atom_Å": 0.32, "the_cell's_moment_μB": 0, "highest_filled_orbital": {"eV": -0.12, "percent_on_the_guest": 0}, "lowest_empty_orbital": {"eV": 2.24, "percent_on_the_guest": 5}}}}, "HSE06": {"moments_and_shares": "Hirshfeld's and Voronoi's, in our DFT code", "nearest_atoms_of_the_replaced_atom_Å": {"O": [2.18, 2.18, 2.18, 2.18, 2.18, 2.18]}, "by_charge": {"+2": {"is_settled": false, "nearest_atoms_Å": {"O": [1.88, 1.88, 1.88, 1.89, 1.89, 1.89]}, "guest_off_its_site_Å": 0.0, "largest_move_of_a_host_atom_Å": 0.32, "the_cell's_moment_μB": 0, "highest_filled_orbital": {"eV": -0.12, "percent_on_the_guest": 0}, "lowest_empty_orbital": {"eV": 3.21, "percent_on_the_guest": 3}}}}, "DD-RSH-CAM": {"moments_and_shares": "Hirshfeld's and Voronoi's, in our DFT code", "nearest_atoms_of_the_replaced_atom_Å": {"O": [2.18, 2.18, 2.18, 2.18, 2.18, 2.18]}, "by_charge": {"+2": {"is_settled": false, "nearest_atoms_Å": {"O": [1.86, 1.87, 1.86, 1.87, 1.86, 1.87]}, "guest_off_its_site_Å": 0.0, "largest_move_of_a_host_atom_Å": 0.35, "the_cell's_moment_μB": 0, "highest_filled_orbital": {"eV": -0.11, "percent_on_the_guest": 0}, "lowest_empty_orbital": {"eV": 4.35, "percent_on_the_guest": 2}}}}}, "structure": {"host": {"relaxed_in": "r²SCAN", "relaxed_by": "our DFT code", "cell": {"a": 10.157}, "sites": [["In", "8a", 0, 0, 0], ["In", "24d", 0.2839, 0, 0.25], ["O", "48e", 0.0954, 0.1401, 0.6322]], "starting_structure": "a measured one from the Crystallography Open Database"}, "defect_in_r²SCAN": {"supercell_vectors_Å": [[0.0, 0.0, -10.157], [0.0, 10.157, 0.0], [10.157, 0.0, 0.0]], "the_16_nearest_atoms_from_the_guest_by_charge_Å": {"+2": [["O", 1.22, -0.74, 1.25], ["O", 1.24, 1.22, -0.74], ["O", 0.74, -1.25, -1.22], ["O", -0.74, 1.24, 1.22], ["O", -1.22, 0.74, -1.24], ["O", -1.24, -1.22, 0.74], ["In", 2.18, 0.02, -2.52], ["In", -0.02, 2.53, -2.17], ["In", -2.53, 2.18, 0.02], ["In", 2.53, -2.18, -0.02], ["In", -2.18, -0.02, 2.53], ["In", 0.02, -2.53, 2.18], ["In", -2.89, -0.05, -2.54], ["In", -2.54, -2.89, -0.05], ["In", -0.05, -2.54, -2.89], ["In", 2.54, 2.89, 0.05]]}}}, "notes": {"on all the methods": ["Charges from +2 to 0 were calculated, in a supercell of 80 atoms whose images lie 10.2 Å apart. There, at one mean-value k-point, away from Γ, VASP relaxed 43 defect structures with PBEsol, and then, with r²SCAN, the best at each charge that the defect held. A relaxation stops, often at its first step in the second functional, once it is predicted to gain under 4 meV more in the first or 8 meV in the second (16 after its first step), and that gain is counted. One that runs out of steps may have up to 50 meV left. The size correction (after Kumagai and Oba) uses a static permittivity of 10.5. Of the structures in PBEsol, 20 began from random distortions on the reported site, at charges of +2, +1 and 0. Where PBEsol left other forms near the best there, the lowest few were relaxed in r²SCAN too. That stage found no clearly lower state that is counted. Each of two sites of In had its own search through the charges. The numbers here are for the site In1, on which the defect costs least in PBEsol at a charge of +2.", "The levels on the other site are only for information, and are from r²SCAN's energies in the first supercell, counted from HSE06's valence-band top. On In2 it costs 0.27 eV more in mid-gap, and has (+2/+1) not settled; (+1/0) not settled. So a lower state on another site may have been missed.", "Only the nearest neighbours are listed, so longer bonds may be left out.", "An element's sites are numbered in the order in which the structure lists them.", "Every value leaves out spin–orbit coupling, which in r²SCAN hardly changes the host's gap.", "The host was relaxed with its symmetry kept. On a coarser k-mesh that both codes took, VASP's gap with the supercell's PAW files differs from our DFT code's in HSE06 by +0.003 eV (+0.1%), and in DD-RSH-CAM by −0.003 eV (−0.1%).", "DD-RSH-CAM's share of exact exchange comes from the electronic permittivity in r²SCAN, and wasn't made self-consistent. Fitted to the screening in the random-phase approximation on r²SCAN's bands, its inverse range is 1.40 Å⁻¹.", "The search can still miss a lower structure. In 91 settled defects of a random sample, twelve further random starting structures at each charge that they held lowered the least energy at some Fermi level by over 0.1 eV in 11, in r²SCAN's first supercell. The median of those falls was 0.4 eV (17% of the gap), and the largest 1.9 eV. Counting unstable charges too, 27 of 424 states fell by over 0.1 eV. This record's values include no such further random structures.", "To scale any error here, 0.1 eV is 3.8% of this crystal's gap in HSE06. The tests and other runs of ours that the methods' notes cite mostly used earlier builds of the programs."], "on r²SCAN": ["Aligned by the mean electrostatic potential, HSE06's valence-band top lies 0.75 eV below r²SCAN's, and its conduction-band bottom 0.19 eV above r²SCAN's, whose gap is 1.66 eV with the supercell's settings. Unless it is said below, a deep level stays put while those edges move, so its depth changes by that edge's shift.", "With r²SCAN, VASP also relaxed the states that are stable or nearly so in a larger supercell, of 160 atoms whose images lie 14.4 Å apart, and corrected them likewise. That changed their energies by −0.10 eV at +2 and +0.04 eV at 0. The results include those changes, while the structures are the first cell's. Any other charge takes the change of the nearest one that was repeated. Counting from the valence-band top, the first cell alone gave (+2/+1) not settled; (+1/0) not settled.", "The level (+2/+1) isn't settled: at a charge of +1, the search for a trapped electron found, as its lowest, one that has at most a quarter of its orbital on any one atom, and whose depth this method can't give. It isn't known whether the defect can turn negative.", "At a charge of +2, it has 6 O at 1.89 Å, where In had 6 O at 2.18 Å.", "These further numbers aren't settled. A state at a charge of +1 isn't counted, since a carrier might trap itself more deeply. If it is counted, then by r²SCAN's own states, at +2, +1 and 0, the metastable (+1/0) lies 0.13 eV below the conduction-band bottom, and (+2/+1) lies 0.27 eV inside the conduction band. A carrier in a wide orbital is counted from its band edge there, and moves with it from r²SCAN to HSE06. The energy of an electron in a wide orbital depends on the cell. At its one k-point, the perfect crystal's lowest empty level lies 0.92 eV above the conduction-band bottom. At a charge of +1 the search for a trapped electron found one that is bound by 0.18 eV, but only 20% of it lies on its leading atom. The distortion that traps the electron costs 0.84 eV, so that its light would peak at 1.59 eV.", "Whether a charge more negative than +1 is stable isn't known, since that turns on an energy that this method can't give.", "These numbers aren't settled, and are only for information. With the Fermi level at the valence-band top, the formation energy came out at −1.40 eV or less at a charge of +1 and 1.18 eV or less at 0. A bound isn't a run's energy, but that of the next charge with a weakly bound carrier added.", "O₂ is taken as no richer than at 1000 K and 1 bar, and all else is at 0 K. With the Fermi level less than 1.95 eV above the valence-band top its energy is below zero, so it would form until it had pushed the Fermi level back.", "HSE06 often makes so wide a gap too narrow, by a few tenths of an eV or, in the widest, by over 2 eV, so levels may lie further from one edge or both than is given, and one just inside the true gap may be missed. The edges' error also passes into the formation energies of charged states, and of those with a shallow or localised carrier.", "The chemical potentials rest on energies at 0 K in r²SCAN, by our DFT code, of the elements, the host and any competing phases, each relaxed within its symmetry and searched for lower magnetic states in small cells. Those phases were picked from lists of known and predicted crystals by earlier calculations and learned potentials' estimates, so one may have been missed. Unmeasured cells that seem to be only the host with a little of the guest weren't counted.", "The formation energy depends only on the difference between the two chemical potentials, and other pairs may give the same."], "on HSE06": ["Our DFT code then relaxed the perfect cell and three of the defect's structures in HSE06, on the same lattice. The perfect cell's atoms hardly moved. The valence-band top and the gap of 2.61 eV are HSE06's by our DFT code for the crystal's own cell, whose atoms were relaxed likewise, but on a k-mesh and with its symmetry kept. That hardly changed the gap.", "At each structure's end our DFT code searched for a lower electronic state, with the net spin free. The atoms were held in that search, so it can miss a state that is lower only once they have moved. For the states that count it found none more than 0.03 eV lower.", "With r²SCAN, VASP also relaxed the states that are stable or nearly so in a larger supercell, of 160 atoms whose images lie 14.4 Å apart, and corrected them likewise. That changed their energies by −0.10 eV at +2 and +0.04 eV at 0. HSE06 wasn't run in that cell, and its energies at those charges are given the same changes. Any other charge takes the change of the nearest one that was repeated.", "As the Fermi level rises through the gap, the defect's charge seems to go from +2 to +1, then 0. (+2/+1) isn't settled: at a charge of +1, the search for a trapped electron found, as its lowest, one that has at most a quarter of its orbital on any one atom, and whose depth this method can't give. (+1/0) isn't settled: at a charge of +1, the search for a trapped electron found, as its lowest, one that has at most a quarter of its orbital on any one atom, and whose depth this method can't give. It isn't known whether the defect can turn negative.", "Counting from the valence-band top, the study from r²SCAN's energies, in the same gap, has (+2/+1) not settled; (+1/0) not settled. Not all of that study's levels are settled.", "At a charge of +2, it has 6 O at 1.89 Å, where In had 6 O at 2.18 Å.", "In HSE06 some of the charge is in a band at a charge of +1, so that state is left out.", "The defect's own relaxation in HSE06 gained 0.02 eV at +2 and 0.05 eV at 0.", "These further numbers aren't settled. A state at a charge of +1 isn't counted, since some of the charge is in a band. If it is counted, then by HSE06's own states, at +2, +1 and 0, (+1/0) lies 0.04 eV inside the conduction band, and (+2/+1) lies 0.18 eV inside the conduction band. The energy of an electron in a wide orbital depends on the cell. At its one k-point, the perfect crystal's lowest empty level lies 0.93 eV above the conduction-band bottom, and the electron gains up to 0.12 eV by exchange with itself.", "HSE06 often makes so wide a gap too narrow, by a few tenths of an eV or, in the widest, by over 2 eV, so levels may lie further from one edge or both than is given, and one just inside the true gap may be missed."], "on DD-RSH-CAM": ["Our DFT code then relaxed the perfect cell and three of the defect's structures in DD-RSH-CAM, on the same lattice. The perfect cell's atoms moved by up to 0.01 Å, which gained 0.03 eV, and the defect's structures were given the same moves beforehand. The valence-band top and the gap of 3.68 eV are DD-RSH-CAM's by our DFT code for the crystal's own cell, whose atoms were relaxed likewise, but on a k-mesh and with its symmetry kept. That hardly changed the gap. DD-RSH-CAM's share of exact exchange falls from 100% at short range to 23% at long range, which is the inverse of the crystal's electronic permittivity, and is half way between at 0.3 Å.", "At each structure's end our DFT code searched for a lower electronic state, with the net spin free. The atoms were held in that search, so it can miss a state that is lower only once they have moved. For the states that count it found none more than 0.03 eV lower.", "With r²SCAN, VASP also relaxed the states that are stable or nearly so in a larger supercell, of 160 atoms whose images lie 14.4 Å apart, and corrected them likewise. That changed their energies by −0.10 eV at +2 and +0.04 eV at 0. DD-RSH-CAM wasn't run in that cell, and its energies at those charges are given the same changes. Any other charge takes the change of the nearest one that was repeated.", "As the Fermi level rises through the gap, the defect's charge seems to go from +2 to +1, then 0. (+2/+1) isn't settled: at a charge of +1, the search for a trapped electron found, as its lowest, one that has at most a quarter of its orbital on any one atom, and whose depth this method can't give. (+1/0) isn't settled: at a charge of +1, the search for a trapped electron found, as its lowest, one that has at most a quarter of its orbital on any one atom, and whose depth this method can't give. It isn't known whether the defect can turn negative.", "Counting from the valence-band top, the study from r²SCAN's energies, in HSE06's gap of 2.6 eV, has (+2/+1) not settled; (+1/0) not settled. Not all of that study's levels are settled.", "At a charge of +2, it has 6 O at 1.87 Å, where In had 6 O at 2.18 Å.", "In DD-RSH-CAM some of the charge is in a band at a charge of +1, so that state is left out.", "The defect's own relaxation in DD-RSH-CAM gained 0.06 eV at +2 and 0.06 eV at 0.", "These further numbers aren't settled. A state at a charge of +1 isn't counted, since some of the charge is in a band. If it is counted, then by DD-RSH-CAM's own states, at +2, +1 and 0, (+2/+1) lies 0.04 eV below the conduction-band bottom, and (+1/0) lies 0.13 eV inside the conduction band. The energy of an electron in a wide orbital depends on the cell. At its one k-point, the perfect crystal's lowest empty level lies 0.96 eV above the conduction-band bottom, and the electron gains up to 0.41 eV by exchange with itself.", "In our tests on oxides of Zn, Cd or main-group metals, DD-RSH-CAM's gap was usually wider than the measured one, in nine of them by 0.7 eV on average. So this gap may be too wide, and levels may lie nearer one edge or both than is given."]}, "run_times": ["HSE06 single point, with a search for lower states, in our DFT code (80 atoms): 14 s on one H100.", "HSE06 relaxation, with a search for lower states, in our DFT code, 4 runs (80 atoms): 13 to 27 s each on one H200.", "HSE06 band edges of the host in our DFT code (40 atoms): 54 s on 16 vCPUs (AMD EPYC).", "HSE06 relaxation of the host's own cell in our DFT code (40 atoms): 105 s on 8 vCPUs (AMD EPYC).", "HSE06 band edges of the host in our DFT code (40 atoms): 225 s on 8 vCPUs (Intel Xeon).", "DD-RSH-CAM single point, with a search for lower states, in our DFT code (80 atoms): 454 s on 8 vCPUs (AMD EPYC).", "DD-RSH-CAM relaxation, with a search for lower states, in our DFT code (80 atoms): 398 s on 8 vCPUs (AMD EPYC).", "DD-RSH-CAM band edges of the host in our DFT code (40 atoms): 102 s on 16 vCPUs (AMD EPYC).", "DD-RSH-CAM relaxation of the host's own cell in our DFT code (40 atoms): 226 s on 8 vCPUs (Intel Xeon).", "DD-RSH-CAM band edges of the host in our DFT code (40 atoms): 318 s on 8 vCPUs (AMD EPYC).", "DD-RSH-CAM relaxation, with a search for lower states, in our DFT code, 3 runs (80 atoms): 24 to 30 s each on one H200.", "HSE06 single point of a reference in our DFT code, 2 runs (1 to 2 atoms): 26 to 57 s each on 8 vCPUs (AMD EPYC).", "r²SCAN single point, with a search for lower states, in our DFT code, 2 runs (80 atoms): 41 to 42 s each on 8 vCPUs (AMD EPYC).", "r²SCAN single point of a reference in our DFT code, 2 runs (1 to 2 atoms): 4 to 6 s each on 8 vCPUs (AMD EPYC)."]}